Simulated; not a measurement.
{"formula": "CsTe2O6", "space_group": "R-3m", "property": "dielectric response", "method": {"name": "r²SCAN perturbation theory, at 0 K", "program": "dft", "known_error": "In our tests against measurements, in r²SCAN, electronic permittivities of main-group and closed-shell compounds were typically 4% too high (65 crystals), and static ones from 20 to 40 were 16% off (20, mostly measured at room temperature)."}, "notes": ["In our tests on crystals that have gaps under 1.5 eV and no Pb or Bi, the electronic permittivity was up to 40% off.", "The indices and the reflectance, at normal incidence, hold well below the gap and above the vibrations, and the polarisability is by Clausius and Mossotti's relation. A single permittivity is a mean over directions, and the single index and the reflectance follow from the mean electronic permittivity. The principal indices are listed lowest first, and the birefringence is their spread.", "Tensors have x along a and y in the plane of a and b, and a Born tensor is that of the atom at its site's listed position, with a row for each direction of the field. An element's sites are numbered in the structure's order.", "The listed frequencies are harmonic, at Γ and transverse, with each degenerate set given once. Stability away from Γ wasn't calculated.", "The values leave out spin–orbit coupling."], "caution": "Some of these results are doubtful; see the notes after them.", "values": {"static_permittivity": 22.1, "electronic_permittivity": 6.0, "ionic_permittivity": 16.1, "refractive_index": 2.45, "principal_refractive_indices": [2.279, 2.279, 2.756], "birefringence": 0.477, "reflectance_below_the_gap": 0.176, "electronic_polarisability_Å3_per_formula_unit": 21.2, "static_permittivity_tensor": [[16.2, 0, 0], [0, 16.2, 0], [0, 0, 34.0]], "electronic_permittivity_tensor": [[5.2, 0, 0], [0, 5.2, 0], [0, 0, 7.6]], "born_charges_e": [{"site": "Cs", "mean": 1.4, "tensor": [[1.41, 0, 0], [0, 1.41, 0], [0, 0, 1.37]]}, {"site": "Te1", "mean": 6.79, "tensor": [[5.25, 0, 0], [0, 5.25, 0], [0, 0, 9.86]]}, {"site": "Te2", "mean": 5.93, "tensor": [[6.04, 0, 0], [0, 6.78, -1.2], [0, 0.43, 4.96]]}, {"site": "O1", "mean": -2.32, "tensor": [[-2.13, -1.22, -0.26], [-1.22, -3.53, 0.15], [0, 0, -1.31]]}, {"site": "O2", "mean": -2.24, "tensor": [[-2.01, 0.49, 1.68], [0.49, -1.44, -0.97], [0.48, -0.27, -3.27]]}], "infrared_active_frequencies_cm-1": [57, 58, 121, 128, 165, 199, 232, 264, 326, 337, 351, 407, 438, 461, 566, 577, 650], "permittivity_that_each_adds": [1.86, 0.25, 0.13, 7.74, 0.09, 0.44, 0.88, 0.02, 0.85, 0.02, 1.92, 0.0, 0.2, 0.18, 0.46, 0.55, 0.5], "other_optical_frequencies_cm-1": [57, 58, 118, 140, 224, 225, 225, 273, 329, 393, 414, 460, 596, 606, 606, 697, 733], "highest_polar_longitudinal_frequency_cm-1": 736}, "structure": {"cell": {"a": 7.317, "c": 18.374}, "sites": [["Cs", "6c", 0, 0, 0.3772], ["Te", "3a", 0, 0, 0], ["Te", "9d", 0.5, 0, 0.5], ["O", "18h", 0.1299, 0.8701, 0.1851], ["O", "18h", 0.1363, 0.8637, 0.9348]], "relaxed_in": "r²SCAN", "starting_structure": "a measured one from the Crystallography Open Database"}, "ground_state": {"method": "r²SCAN", "program": "dft", "energy_above_hull_meV_per_atom": 0, "magnetic_order": "none"}, "notes_on_the_results": {"notes": ["The k-mesh may be coarse for the vibrations. It wasn't refined further, since a small error in their forces would change the static permittivity by under 4%.", "The least direct gap is only 0.98 eV in r²SCAN, whose gaps are usually too narrow, so the electronic permittivity and the figures that grow with it may be too large. In our tests r²SCAN's ε∞ was 7% above measurement in GaAs, but 29% in Cu₂O, whose band edge has d states.", "Of the 16.1 that the ions add to the mean permittivity, 7.74 comes from the vibration at 128 cm⁻¹ (kinetic energy 60% Te and 40% O), 1.92 from that at 351 cm⁻¹ (57% O and 43% Te) and 1.86 from that at 57 cm⁻¹ (72% Cs and 20% Te). The polar vibrations' mean frequency, weighted by what each adds and taken over inverse squares, is 116 cm⁻¹.", "The lowest optical vibration's kinetic energy is 100% Cs, and the highest one's 100% O.", "The structure's symmetry forbids piezoelectricity.", "The remaining notes are on the crystal's structure and ground state.", "At its size, the gap in r²SCAN is typically 20 to 40% too narrow, by our tests, and can be under half the real one."]}, "run_times": {"this_property": ["r²SCAN DFPT Γ-point phonons, permittivity and Born charges with their ground state (18 atoms, 108 k-points, further k-points of its own for the field's response): 80 s on 16 vCPUs (AMD EPYC)."]}}